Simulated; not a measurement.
{"formula": "ZnAu2(CN)4", "space_group": "C2/c", "property": "phonon spectrum", "method": {"name": "harmonic phonons by finite displacements in r²SCAN", "program": "The DFT code for the forces and phonopy 4.13 for the interpolation, with our own scripts for the force constants and sums", "known_error": "In our tests of r²SCAN on insulators without moments, the highest optical frequency at Γ, without any longitudinal shift, was typically 1.3% from the measured one (91 crystals) and the entropy at 298 K 1.2% (62), with nine in ten within about 6 and 4%, but one soft polar mode was 30% too low."}, "notes": ["The force constants are from frozen waves at 6 distinct wavevectors, on a superlattice that is at least 14 Å across.", "The LO–TO splitting is from Born charges and ε∞ found by perturbation theory with r²SCAN.", "The sums over the modes are given whether or not the crystal survives to each temperature, and leave out anharmonicity and thermal expansion.", "An instability between the calculated wavevectors could be missed, as could a weak one to a uniform strain.", "The Debye temperature is that of a Debye spectrum with the same mean frequency, and can lie far from the usual one, which rests on the sound waves.", "The dispersion's lines are in the reciprocal axes of the conventional cell, and run from Γ up to the wave that doubles the primitive cell. A point with * is interpolated, which is least sure for the lowest branches, and can make a real mode imaginary. At ζ = 0 the longitudinal modes have their shift for that direction. Only the lowest and the highest modes are listed, and … stands for the rest.", "Wavevectors q are in the reciprocal axes of the conventional cell.", "The values leave out spin–orbit coupling.", "The remaining notes are on the crystal's structure and ground state.", "A real form can lie above another if it is made at high pressure or temperature. DFT can also misrank two forms, as r²SCAN puts rutile above anatase, and hcp Co above bcc.", "The gap in r²SCAN is typically 20 to 30% too narrow, by our tests.", "With spin–orbit coupling a gap in r²SCAN is usually too narrow, so it needn't be nearer the real one than the gap without."], "caution": "Some of these results are doubtful; see the notes after them.", "structure": {"cell": {"a": 9.993, "b": 10.683, "c": 15.686, "beta": 98.73}, "sites": [["Zn", "8f", 0.228, 0.4676, 0.2432], ["Au", "4a", 0, 0, 0], ["Au", "4c", 0.25, 0.25, 0], ["Au", "8f", 0.079, 0.3025, 0.5095], ["C", "8f", 0.0081, 0.3781, 0.0995], ["C", "8f", 0.0881, 0.0051, 0.3956], ["C", "8f", 0.1613, 0.2257, 0.6192], ["C", "8f", 0.2247, 0.3428, 0.8898], ["N", "8f", 0.0685, 0.4202, 0.1618], ["N", "8f", 0.1428, 0.0042, 0.3357], ["N", "8f", 0.2069, 0.1722, 0.681], ["N", "8f", 0.2131, 0.4003, 0.8266]], "relaxed_in": "r²SCAN", "starting_structure": "a measured one from the Crystallography Open Database"}, "values": {"has_imaginary_modes": null, "highest_frequency_cm-1": 2264, "optical_frequencies_at_gamma_cm-1": [16, 22, 29, 29, 32, 36, 36, 36, 38, 39, 39, 40, 42, 43, 44, 44, 49, 50, 58, 66, 66, 68, 88, 89, 91, 92, 94, 103, 108, 112, 112, 118, 122, 124, 124, 145, 146, 148, 154, 160, 166, 166, 170, 172, 181, 182, 188, 190, 193, 195, 196, 200, 204, 215, 217, 219, 222, 228, 230, 232, 237, 241, 252, 253, 254, 329, 330, 333, 333, 335, 337, 338, 339, 341, 342, 345, 345, 346, 350, 350, 352, 431, 431, 434, 434, 438, 438, 439, 439, 440, 440, 441, 442, 442, 444, 444, 447, 515, 516, 523, 523, 525, 526, 530, 532, 558, 559, 565, 565, 566, 570, 574, 577, 2224, 2224, 2226, 2226, 2230, 2230, 2233, 2246, 2252, 2253, 2253, 2254, 2256, 2258, 2262, 2264], "frequencies_at_zone_boundary_cm-1": {"q = (1/2, 1/2, 1/2)": [11, 22, 22, 25, 26, 28, 31, 31, 32, 33, 34, 35, 37, 37, 39, 42, 43, 44, 47, 48, 49, 62, 63, 75, 77, 84, 87, 88, 94, 98, 100, 107, 109, 112, 115, 116, 129, 139, 142, 143, 148, 151, 158, 162, 167, 171, 172, 173, 181, 189, 189, 192, 195, 203, 205, 210, 216, 219, 221, 222, 226, 232, 234, 236, 245, 248, 249, 259, 329, 332, 332, 334, 335, 337, 337, 342, 342, 343, 344, 346, 346, 347, 347, 351, 432, 434, 435, 436, 436, 438, 439, 439, 439, 440, 440, 441, 442, 444, 445, 446, 516, 519, 520, 523, 525, 527, 529, 532, 559, 562, 563, 566, 567, 571, 571, 573, 2224, 2224, 2226, 2230, 2231, 2234, 2235, 2237, 2252, 2252, 2253, 2256, 2257, 2258, 2260, 2262], "q = (0, 0, 1/2)": [13, 13, 21, 21, 27, 27, 28, 28, 31, 31, 37, 37, 38, 38, 41, 41, 43, 43, 50, 50, 57, 57, 73, 73, 77, 77, 87, 87, 95, 95, 98, 98, 113, 113, 116, 116, 135, 135, 144, 144, 149, 149, 161, 161, 163, 163, 177, 177, 188, 188, 193, 193, 202, 202, 205, 205, 219, 219, 221, 221, 225, 225, 235, 235, 248, 248, 253, 253, 330, 330, 333, 333, 337, 337, 338, 338, 342, 342, 345, 345, 346, 346, 351, 351, 431, 431, 434, 434, 438, 438, 439, 439, 440, 440, 441, 441, 444, 444, 445, 445, 516, 516, 524, 524, 525, 525, 534, 534, 559, 559, 565, 565, 568, 568, 576, 576, 2225, 2225, 2226, 2226, 2232, 2232, 2245, 2245, 2252, 2252, 2253, 2253, 2257, 2257, 2263, 2263], "q = (1/2, 1/2, 0)": [16, 19, 21, 24, 27, 28, 29, 31, 32, 33, 33, 36, 36, 38, 39, 42, 45, 47, 48, 49, 50, 59, 67, 73, 77, 84, 88, 90, 93, 95, 101, 105, 108, 109, 115, 119, 130, 135, 142, 146, 150, 152, 158, 161, 166, 168, 174, 179, 179, 185, 190, 193, 194, 200, 203, 207, 220, 222, 222, 222, 228, 230, 232, 234, 243, 251, 252, 255, 330, 332, 333, 334, 336, 337, 339, 340, 340, 340, 344, 346, 346, 347, 347, 350, 432, 434, 435, 435, 436, 438, 438, 439, 439, 440, 440, 441, 442, 444, 445, 446, 516, 519, 521, 523, 524, 527, 530, 531, 559, 562, 565, 566, 568, 570, 570, 573, 2225, 2226, 2226, 2228, 2230, 2233, 2234, 2236, 2252, 2254, 2254, 2254, 2257, 2259, 2259, 2262], "q = (1, 0, 0)": [21, 23, 25, 26, 26, 27, 27, 31, 32, 34, 35, 38, 38, 39, 40, 40, 45, 46, 46, 46, 49, 59, 61, 77, 78, 83, 88, 89, 93, 98, 99, 105, 107, 111, 114, 116, 134, 141, 144, 147, 148, 154, 158, 160, 160, 167, 170, 176, 184, 185, 185, 193, 199, 201, 206, 209, 212, 215, 219, 226, 230, 232, 233, 237, 244, 246, 253, 256, 328, 332, 332, 337, 337, 338, 338, 341, 343, 343, 343, 345, 345, 345, 348, 350, 433, 434, 434, 436, 436, 436, 436, 438, 439, 440, 442, 442, 443, 444, 444, 445, 518, 519, 519, 524, 525, 528, 528, 531, 560, 562, 563, 566, 567, 570, 572, 572, 2224, 2225, 2226, 2229, 2233, 2233, 2233, 2236, 2252, 2253, 2255, 2257, 2258, 2259, 2259, 2260], "q = (1, 0, 1/2)": [22, 22, 26, 26, 28, 28, 31, 31, 34, 34, 35, 35, 37, 37, 40, 40, 44, 44, 47, 47, 50, 50, 69, 69, 78, 78, 90, 90, 96, 96, 108, 108, 110, 110, 116, 116, 131, 131, 143, 143, 151, 151, 161, 161, 169, 169, 174, 174, 184, 184, 192, 192, 194, 194, 202, 202, 219, 219, 224, 224, 231, 231, 232, 232, 247, 247, 253, 253, 332, 332, 334, 334, 336, 336, 339, 339, 343, 343, 345, 345, 346, 346, 347, 347, 433, 433, 435, 435, 436, 436, 437, 437, 440, 440, 442, 442, 444, 444, 444, 444, 518, 518, 521, 521, 526, 526, 530, 530, 561, 561, 565, 565, 569, 569, 571, 571, 2226, 2226, 2227, 2227, 2230, 2230, 2236, 2236, 2253, 2253, 2255, 2255, 2258, 2258, 2260, 2260]}, "dispersion_cm-1": {"(ζ, 0, 0)": {"ζ = 0": [0, 0, 0, 16, 22, 29, 29, 32, 35, 36, 36, 39, 39, 39, 40, 42, 43, 44, "…", 2254, 2256, 2258, 2262, 2264], "ζ = 1/2*": [15, 17, 24, 25, 27, 27, 30, 30, 31, 33, 35, 36, 37, 39, 42, "…", 2255, 2257, 2259, 2260, 2262], "ζ = 1": [21, 23, 25, 25, 26, 27, 27, 31, 32, 34, 35, 38, 38, 39, 40, "…", 2257, 2258, 2259, 2259, 2260]}, "(0, ζ, 0)": {"ζ = 0": [0, 0, 0, 16, 22, 29, 29, 32, 35, 36, 36, 39, 39, 39, 40, 42, 43, 44, "…", 2254, 2256, 2258, 2262, 2264], "ζ = 1/2*": [11, 20, 21, 26, 27, 27, 29, 30, 33, 33, 36, 36, 37, 40, 40, "…", 2256, 2258, 2258, 2260, 2262], "ζ = 1": [21, 23, 25, 25, 26, 27, 27, 31, 32, 34, 35, 38, 38, 39, 40, "…", 2257, 2258, 2259, 2259, 2260]}, "(0, 0, ζ)": {"ζ = 0": [0, 0, 0, 16, 22, 29, 29, 32, 35, 36, 36, 39, 39, 39, 40, 42, 43, 44, 44, "…", 2254, 2256, 2258, 2262, 2264], "ζ = 1/4*": [8, 10, 19, 19, 25, 27, 30, 31, 33, 35, 36, 37, 39, 40, 40, "…", 2254, 2256, 2258, 2262, 2264], "ζ = 1/2": [13, 13, 21, 21, 27, 27, 28, 28, 31, 31, 37, 37, 38, 38, 41, 41, 43, 43, 50, 50, 57, 57, 73, 73, 77, 77, 87, 87, 95, 95, "…", 2245, 2245, 2252, 2252, 2253, 2253, 2257, 2257, 2263, 2263]}}, "density_of_states": {"bin_width_cm-1": 200, "percent_of_modes": [40, 23, 24, 0, 0, 0, 0, 0, 0, 0, 0, 12]}, "mean_frequency_cm-1": 496, "mean_frequency_by_element_cm-1": {"Zn": 182, "Au": 79, "C": 703, "N": 575}, "debye_temperature_of_the_mean_frequency_K": 951, "widest_gap_cm-1": 1647, "branch_groups": [{"branches": 68, "range_cm-1": [0, 259], "kinetic_energy_percent": {"N": 34, "Au": 34, "Zn": 17, "C": 15}}, {"branches": 16, "range_cm-1": [328, 352], "kinetic_energy_percent": {"C": 59, "N": 40}}, {"branches": 16, "range_cm-1": [431, 447], "kinetic_energy_percent": {"C": 80, "N": 17}}, {"branches": 8, "range_cm-1": [515, 537], "kinetic_energy_percent": {"N": 49, "C": 39}}, {"branches": 8, "range_cm-1": [558, 577], "kinetic_energy_percent": {"N": 55, "C": 42}}, {"branches": 16, "range_cm-1": [2224, 2264], "kinetic_energy_percent": {"C": 55, "N": 45}}], "zero_point_energy_meV_per_atom": 92.2, "vibrational_free_energy_meV_per_atom": {"50 K": 91, "100 K": 87, "200 K": 70, "298 K": 46, "600 K": -64, "1000 K": -260}, "vibrational_entropy_J_per_K_mol_atoms": {"50 K": 5.5, "100 K": 11.1, "200 K": 20.3, "298 K": 27.3, "600 K": 41.3, "1000 K": 52.7}, "isochoric_heat_capacity_J_per_K_mol_atoms": {"50 K": 6.1, "100 K": 10.5, "200 K": 16.0, "298 K": 18.6, "600 K": 21.4, "1000 K": 22.9}, "isochoric_specific_heat_at_298_K_J_per_g_K": 0.364, "mean_on_site_force_constant_N_per_m": {"Zn": 178, "Au": 195, "C": 740, "N": 696}, "rms_displacement_along_one_axis_at_298_K_Å": null, "rms_displacement_along_one_axis_at_0_K_Å": null, "rms_displacement_by_axis_at_298_K_Å": null}, "ground_state": {"method": "r²SCAN", "program": "dft", "energy_above_hull_meV_per_atom": 281, "magnetic_order": "none"}, "notes_on_the_results": {"notes": ["The optical frequencies at Γ are without the shift of the longitudinal modes, which takes none above the highest.", "The zone's boundary is listed only where a wave doubles the cell. The softest mode there has 70% of its kinetic energy on Au and 11% on Zn.", "A mode at Γ or on the zone's boundary is too soft, beside the calculation's noise, to be sure of its frequency or that it's real, so the displacements are unsettled and may be far off, and the sums at 50 to 200 K are less sure than the rest.", "The remaining notes are on the crystal's structure and ground state.", "Another structure of this formula, one from the Materials Project in space group P6_422, lies 8 meV per atom below the crystal.", "The ground state's band edges weren't searched for again with spin–orbit coupling, so its gap with that may be too wide."]}, "run_times": {"this_property": ["r²SCAN single point, 311 runs: from 20 s (44 atoms, 32 k-points) to 1.8 min (88 atoms, 16 k-points) on 16 vCPUs, summing to 4.2 h.", "r²SCAN DFPT permittivity and Born charges with their ground state (44 atoms, 16 k-points, further k-points of its own for the field's response): 89 s on 16 vCPUs (AMD EPYC).", "phonopy, phonon spectrum and thermal properties from given force constants (44 atoms): 33 s on 4 vCPUs (Intel Xeon).", "phonopy, phonon density of states from given force constants (44 atoms): 4 s on 4 vCPUs (Intel Xeon).", "phonopy, phonon dispersion from given force constants (44 atoms): 4 s on 4 vCPUs (Intel Xeon).", "Together these used 67 vCPU-hours."]}}